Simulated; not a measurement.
{"material": "R-3 Mo₃Te₄(10-11) on Pnma Co₂Si(100)", "family": "joints between two conductors", "design": {"substrate": "Co2Si", "film": "Mo3Te4", "fit": 1}, "method": "One abrupt interface between two stoichiometric slabs in vacuum, at 0 K, with the film strained to the substrate. Indices are on the axes of each space group's standard setting. Each crystal was relaxed beforehand in r²SCAN+rVV10 in VASP. The learned potential PET-MAD ranked its faces and endings, and with D3 chose the arrangement, and but for magnetic metals and some other magnets set the film's thinning and inner displacements and each slab's far face, which DFT holds as they are. r²SCAN+rVV10 in our DFT code (PAW, 480 eV, dipole correction) relaxed up to 6 Å on each side of the interface, and the same atoms of each slab alone, for up to three pairs of endings. The values are those of the pair with the highest work of separation less the cost of its two cuts, which is the potential's less what the bare slabs gain in DFT.", "check_against_measurements": {"summary": "The works were compared with published values for 30 pairs. The 6 pairs of solid elements, whose values rest on estimated surface energies, were 0.27 J/m² off (root mean square), but the 24 of a metal on a carbide, nitride or boride, mostly measured as liquid drops and then raised by 28% (the median by which the solid metals' calculated surface energies exceed their liquids' measured surface tensions), were 1.3 J/m² too high on average, and their differences hardly beat predicting none (1.15 against 1.26 J/m²). The work functions of 41 faces, nearly all of elements, were 0.31 eV off, and 0.11 eV too low on average. Works between other compounds, and the distance, are unchecked. About a fifth of the library was added after this comparison: most of its magnets, ordered alloys and semimetals, every crystal of over 24 atoms, and those with Pr, Nd or a noble gas.", "properties": {"work of separation": {"bar": "missed, with an error in a change of 1.18 J/m², against a bar of 0.45 and 1.44 for predicting no change", "least_change_taken_as_resolved": "1.45 J/m²"}, "contact potential": {"bar": "missed, with an error in a change of 0.41 eV, against a bar of 0.30 and 0.82 for predicting no change", "least_change_taken_as_resolved": "0.45 eV"}}}, "warnings": ["Nothing tests whether the two crystals would react, or whether this interface could be grown. Other faces, endings or oxygen contents can give very different values."], "substrate": {"formula": "Co2Si", "space_group": "Pnma", "lattice_lengths_A": [4.798, 3.659, 6.982], "face": "(100)", "cells_in_the_ending": 1, "outer_planes_before_relaxing": "Co, Co at 0.4 Å, CoSi at 1.1 Å, CoSi at 1.7 Å", "bare_work_function_eV": 4.06}, "film": {"formula": "Mo3Te4", "space_group": "R-3", "lattice_lengths_A": [10.278, 10.278, 11.773], "face": "(10-11)", "cells_in_the_ending": 1, "outer_planes_before_relaxing": "Te, MoTe at 0.8 Å, Te at 1.0 Å, MoTe at 2.0 Å", "note": "The lattice lengths are the unstrained crystal's, and the bare levels the strained film's.", "bare_work_function_eV": 5.07}, "fit": "1 cell of Mo₃Te₄(10-11) on 2 of Co₂Si(100), with [01-1-1] along [001], in 51.1 Å² and 88 atoms; the film is strained by +3.8% and −2.6% in the plane and +0.1% along its normal", "values": {"work_of_separation_J_per_m2": 2.42, "shortest_distance_across_A": 2.37, "contact_potential_eV": 1.0}, "standard_errors": {}, "definitions": {"work_of_separation_J_per_m2": "The energy to part the interface into two relaxed slabs, with the film still strained.", "shortest_distance_across_A": "The shortest distance between an atom of the substrate and one of the film.", "contact_potential_eV": "The film's work function less the substrate's, on the bare faces that join."}, "search": ["the learned potential PET-MAD, with D3's dispersion, relaxed 48 placings of 3 pairs of endings, and has a work of separation of 2.60 J/m² for this one", "Co₂Si ends, before relaxing and in one cell of its face, in Co, Co at 0.4 Å, CoSi at 1.1 Å, CoSi at 1.7 Å", "Mo₃Te₄ ends, before relaxing and in one cell of its face, in Te, MoTe at 0.8 Å, Te at 1.0 Å, MoTe at 2.0 Å"], "other_endings": ["in the same DFT with Co₂Si ending in Co, CoSi at 0.7 Å, CoSi at 1.3 Å, Co at 2.0 Å, which ranks 0.44 J/m² behind: contact potential +0.67 eV and work of separation 1.86 J/m² (its joined cell's furthest atom, of Te, moved 0.62 Å)", "in the same DFT with Co₂Si ending in CoSi, CoSi at 0.7 Å, Co at 1.4 Å, Co at 1.8 Å, which ranks 0.86 J/m² behind: contact potential +0.30 eV and work of separation 1.57 J/m² (its joined cell's furthest atom, of Te, moved 0.64 Å)"], "bonding": "shortest distance across 2.37 Å (Te–Co, the film's atom first); contacts within 1.17 times their covalent radii and 0.7 Å of both atoms' shortest: Te–Co 17.6 per nm² at 2.37–2.72 Å, Mo–Co 9.8 per nm² at 2.44–3.15 Å, Mo–Si 2.0 per nm² at 2.70 Å", "structure": {"cell_A": [[0.0, 6.982, 0.0], [-7.319, 0.0, 0.0], [0.0, 0.0, 38.4]], "symbols": "Co Si Si Co Co Co Co Si Si Co Co Co Co Si Si Co Co Co Co Si Si Co Co Co Co Si Si Co Co Co Co Si Si Co Co Co Co Si Si Co Co Co Co Si Si Co Co Co Co Si Si Co Co Co Co Si Si Co Co Co Te Te Mo Te Te Mo Mo Mo Mo Te Te Mo Te Te Te Te Mo Te Te Mo Mo Mo Mo Te Te Mo Te Te", "substrate_atoms": 60, "positions_from_the_learned_potential_A": [[-2.75, 0.48, 7.03], [-2.74, 2.72, 7.16], [-0.92, 6.29, 7.62], [-0.91, 3.94, 7.77], [-0.92, 1.61, 8.27], [-2.75, 5.4, 8.62], [-2.74, 3.04, 9.38], [-2.74, 0.7, 9.37], [-0.91, 4.23, 9.98], [-0.92, 6.54, 10.02], [-0.91, 1.94, 10.69], [-2.74, 5.04, 11.05], [-2.75, 0.45, 11.67], [-2.74, 2.75, 11.82], [-0.91, 6.24, 12.3], [-0.91, 3.94, 12.43], [-0.92, 1.52, 13.05], [-2.75, 5.46, 13.43], [-2.75, 3.04, 14.08], [-2.74, 0.74, 14.21], [-0.92, 4.24, 14.68], [-0.92, 6.54, 14.79], [-0.9, 1.98, 15.42], [-2.77, 5.04, 15.82], [-2.75, 0.45, 16.47], [-2.76, 2.73, 16.62], [-0.89, 6.22, 17.04], [-0.97, 3.95, 17.02], [-0.83, 1.59, 17.71], [-2.75, 5.5, 18.21], [-6.41, 0.48, 7.03], [-6.4, 2.72, 7.16], [-4.58, 6.29, 7.62], [-4.57, 3.94, 7.77], [-4.57, 1.61, 8.27], [-6.4, 5.4, 8.62], [-6.4, 3.04, 9.38], [-6.4, 0.7, 9.37], [-4.57, 4.23, 9.98], [-4.58, 6.54, 10.02], [-4.57, 1.94, 10.69], [-6.4, 5.04, 11.05], [-6.4, 0.45, 11.67], [-6.4, 2.75, 11.82], [-4.57, 6.24, 12.3], [-4.57, 3.94, 12.43], [-4.57, 1.53, 13.08], [-6.4, 5.46, 13.42], [-6.4, 3.05, 14.08], [-6.4, 0.74, 14.19], [-4.56, 4.21, 14.7], [-4.58, 6.55, 14.8], [-4.59, 1.97, 15.52], [-6.37, 5.01, 15.8], [-6.41, 0.45, 16.43], [-6.37, 2.8, 16.69], [-4.63, 6.21, 17.05], [-4.53, 3.93, 17.28], [-4.66, 1.41, 17.97], [-6.55, 5.16, 18.15], [-6.76, 6.23, 31.37], [-3.05, 5.01, 30.69], [-4.45, 0.32, 30.36], [-5.9, 2.66, 30.42], [-2.19, 1.68, 29.51], [-5.41, 5.19, 29.19], [-6.85, 0.47, 28.93], [-3.15, 6.32, 28.29], [-4.63, 1.67, 28.07], [-0.49, 5.14, 27.76], [-4.13, 4.18, 26.88], [-5.53, 6.51, 26.8], [-6.95, 1.84, 26.58], [-3.11, 0.69, 25.92], [-6.55, 5.85, 24.24], [-2.7, 4.75, 23.57], [-4.13, 0.07, 23.35], [-5.54, 2.41, 23.3], [-1.83, 1.39, 22.53], [-5.04, 4.92, 22.1], [-6.45, 0.23, 21.9], [-2.74, 6.09, 21.22], [-4.21, 1.51, 21.05], [-0.13, 4.93, 20.58], [-3.74, 3.9, 19.78], [-5.14, 6.3, 19.72], [-6.59, 1.7, 19.62], [-2.52, 0.76, 19.14]], "relaxed_positions_A": [[-2.75, 0.48, 7.03], [-2.74, 2.72, 7.16], [-0.92, 6.29, 7.62], [-0.91, 3.94, 7.77], [-0.92, 1.61, 8.27], [-2.75, 5.4, 8.62], [-2.74, 3.04, 9.38], [-2.74, 0.7, 9.37], [-0.91, 4.23, 9.98], [-0.92, 6.54, 10.02], [-0.91, 1.94, 10.69], [-2.74, 5.04, 11.05], [-2.75, 0.45, 11.67], [-2.74, 2.75, 11.82], [-0.91, 6.24, 12.3], [-0.91, 3.94, 12.43], [-0.92, 1.51, 13.06], [-2.74, 5.46, 13.46], [-2.75, 3.04, 14.09], [-2.75, 0.75, 14.23], [-0.92, 4.23, 14.69], [-0.92, 6.53, 14.82], [-0.91, 1.97, 15.44], [-2.79, 5.04, 15.84], [-2.76, 0.46, 16.49], [-2.76, 2.73, 16.67], [-0.89, 6.25, 17.08], [-0.97, 3.97, 17.0], [-0.85, 1.59, 17.74], [-2.75, 5.47, 18.22], [-6.41, 0.48, 7.03], [-6.4, 2.72, 7.16], [-4.58, 6.29, 7.62], [-4.57, 3.94, 7.77], [-4.57, 1.61, 8.27], [-6.4, 5.4, 8.62], [-6.4, 3.04, 9.38], [-6.4, 0.7, 9.37], [-4.57, 4.23, 9.98], [-4.58, 6.54, 10.02], [-4.57, 1.94, 10.69], [-6.4, 5.04, 11.05], [-6.4, 0.45, 11.67], [-6.4, 2.75, 11.82], [-4.57, 6.24, 12.3], [-4.57, 3.94, 12.43], [-4.57, 1.52, 13.08], [-6.4, 5.46, 13.45], [-6.41, 3.04, 14.08], [-6.41, 0.74, 14.2], [-4.58, 4.22, 14.7], [-4.58, 6.55, 14.81], [-4.59, 1.99, 15.53], [-6.37, 5.01, 15.82], [-6.41, 0.45, 16.43], [-6.39, 2.77, 16.74], [-4.64, 6.18, 17.09], [-4.55, 3.91, 17.28], [-4.66, 1.34, 18.0], [-6.55, 5.15, 18.15], [-6.68, 6.24, 31.43], [-2.97, 5.02, 30.75], [-4.36, 0.32, 30.42], [-5.82, 2.66, 30.48], [-2.1, 1.68, 29.57], [-5.33, 5.19, 29.25], [-6.77, 0.48, 28.99], [-3.07, 6.33, 28.36], [-4.54, 1.67, 28.13], [-0.41, 5.15, 27.82], [-4.05, 4.18, 26.95], [-5.45, 6.52, 26.86], [-6.87, 1.85, 26.64], [-3.03, 0.7, 25.98], [-6.47, 5.85, 24.31], [-2.65, 4.76, 23.62], [-4.08, 0.07, 23.39], [-5.5, 2.4, 23.37], [-1.78, 1.4, 22.56], [-4.98, 4.92, 22.14], [-6.4, 0.22, 21.94], [-2.67, 6.08, 21.27], [-4.19, 1.52, 21.1], [-0.04, 4.91, 20.64], [-3.66, 3.89, 19.85], [-5.08, 6.25, 19.75], [-6.55, 1.64, 19.61], [-2.51, 0.71, 19.18]], "largest_force_eV_per_A": 0.03}, "notes_on_the_results": {"warnings": ["Co₂Si relaxed to a volume 6% under that of the measured structure from which it started."]}, "run_times": ["structure search with the learned potential PET-MAD and D3 (88 atoms): 242 s on 16 vCPUs (AMD EPYC).", "r²SCAN+rVV10 relaxation of a slab in our DFT code, 7 runs (28 to 88 atoms): 38 to 193 s each on 16 vCPUs (AMD EPYC, Intel Xeon).", "r²SCAN+rVV10 single point of a slab in our DFT code, 7 runs (28 to 88 atoms): 23 to 220 s each on 16 vCPUs (AMD EPYC, Intel Xeon)."]}